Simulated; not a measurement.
{"formula": "Cu2VTe3", "space_group": "P2_1/m", "property": "relaxed structure and formation energy", "method": {"name": "r²SCAN+rVV10", "program": "dft", "known_error": "On layered crystals in our tests, it missed measured formation enthalpies by 0.08 eV per atom and volumes by 1.9% on average. Its competing phases and elements may have used any of our builds. Put on one zero, their energies agreed within 0.13 meV per atom in nine of ten, but about one magnetic run in fifty ended in another state."}, "notes": ["A learned potential took the relaxation's first steps, and DFT finished it. No distortion of lower symmetry was looked for, except any that an order of spins or orbitals brings, so the crystal may be unstable against one.", "The values with spin–orbit coupling rest on a further run, with no atom moved and the spins started along c. All the others leave it out.", "The hull is built from a list of measured and predicted phases of these elements, in the same method. Most of those were relaxed by a learned potential and then loosely by DFT, which in a few left the potential's cell as it was.", "In our tests the cohesive energies of 22 transition metals missed by 0.4 eV per atom on average, and a compound carries its elements' errors in proportion.", "The states at the Fermi level are averaged over about 0.1 eV.", "A label such as Cu1 counts that element's sites, in the structure's order.", "The formation energy is relative to fcc Cu, bcc V and trigonal Te.", "Our list of phases has no other structure of this formula, so none was compared.", "r²SCAN+rVV10 can give a metal moments that are too large, or that the real one lacks, and can choose the wrong order."], "structure": {"cell": {"a": 7.548, "b": 3.798, "c": 10.309, "beta": 105.72}, "sites": [["Cu", "2e", 0.0427, 0.25, 0.4326], ["Cu", "2e", 0.5849, 0.25, 0.0831], ["V", "2e", 0.2302, 0.25, 0.7087], ["Te", "2e", 0.5833, 0.25, 0.8284], ["Te", "2e", 0.7167, 0.25, 0.482], ["Te", "2e", 0.9358, 0.25, 0.1734]], "relaxed_in": "r²SCAN+rVV10", "before_relaxation": {"source": "a calculated one from the Alexandria database", "space_group": "P2_1/m", "cell": {"a": 7.829, "b": 3.791, "c": 10.612, "beta": 107.19}, "sites": [["Cu", "2e", 0.0413, 0.25, 0.4339], ["Cu", "2e", 0.5873, 0.25, 0.0827], ["V", "2e", 0.2324, 0.25, 0.7079], ["Te", "2e", 0.5762, 0.25, 0.8292], ["Te", "2e", 0.7186, 0.25, 0.4763], ["Te", "2e", 0.9309, 0.25, 0.1793]]}}, "values": {"formation_energy_eV_per_atom": -0.268, "energy_above_hull_meV_per_atom": 53, "cohesive_energy_eV_per_atom": 3.72, "band_gap_eV": 0.0, "states_at_fermi_level_per_eV_per_atom": 0.36, "unenhanced_sommerfeld_coefficient_mJ_per_K2_per_mol_of_atoms": 0.85, "density_g_per_cm3": 6.55, "volume_Å3_per_atom": 23.7, "magnetic_order": "antiferromagnetic", "kind_of_order_is_decided_in_this_method": true, "net_moment_μB_per_formula_unit": 0.0, "formation_energy_with_spin_orbit_eV_per_atom": -0.263, "band_gap_with_spin_orbit_eV": 0.0, "states_at_fermi_level_with_spin_orbit_per_eV_per_atom": 0.38, "dimensions_of_bonding": 2, "is_polar": false, "nearest_neighbours_Å": {"Cu–Cu": 2.54, "Cu–Te": 2.56, "V–Te": 2.62}, "neighbours": {"Cu1": "2 Cu at 2.54 Å, 4 Te (1 at 2.57, 2 at 2.61 and 1 at 2.64 Å) and 3 V (1 at 2.81 and 2 at 2.89 Å) [CuTe₄ tetrahedron, angles 93 to 122°]", "Cu2": "4 Te (1 at 2.56, 2 at 2.58 and 1 at 2.62 Å), 2 Cu at 2.64 Å and 2 V at 2.92 Å [CuTe₄ tetrahedron, angles 95 to 119°]", "V": "5 Te (1 at 2.62, 2 at 2.73 and 2 at 2.84 Å) and 5 Cu (1 at 2.81, 2 at 2.89 and 2 at 2.92 Å)", "Te1": "3 Cu (2 at 2.58 and 1 at 2.62 Å) and 1 V at 2.62 Å", "Te2": "3 Cu (2 at 2.61 and 1 at 2.64 Å) and 2 V at 2.84 Å", "Te3": "2 Cu at 2.56 and 2.57 Å and 2 V at 2.73 Å"}, "shortest_distances_of_other_pairs_Å": {"V–V": 3.8}, "lowest_mixture_of_other_formulas": [{"formula": "Cu3VTe4", "space_group": "P-43m", "share_of_atoms": 0.667, "formation_energy_eV_per_atom": -0.277, "structure_is_from": "the Materials Project"}, {"formula": "VTe2", "space_group": "Pa-3", "share_of_atoms": 0.25, "formation_energy_eV_per_atom": -0.547, "structure_is_by_analogy": true}, {"formula": "Cu", "share_of_atoms": 0.083}], "energy_above_that_mixture_meV_per_atom": 53}, "notes_on_the_results": {"notes": ["Through its 4 Te, Cu1 shares edges with 2 Cu and 3 V, and corners with 3 Cu (Cu–Te–Cu 93 to 112°) and 2 V. Through its 4 Te, Cu2 shares edges with 2 Cu and 2 V, and corners with 3 Cu (Cu–Te–Cu 95 to 112°) and 1 V. Through its 5 Te, V shares edges with 5 Cu and 2 V, and corners with 3 Cu.", "The strongest bonds, judged by their lengths, form layers, and the shortest contact between those is Te–Te at 3.89 Å."]}, "run_times": {"relaxation_and_ground_state": ["The learned potential PET-OMat, first guess at the structure, which DFT may not use (12 atoms): 11 s on 4 vCPUs (AMD EPYC).", "r²SCAN+rVV10 single point (12 atoms, 36 k-points, spin-polarised): 34 s on 4 vCPUs (Intel Xeon).", "r²SCAN+rVV10 single point, 12 runs (light settings): from 11 s (12 atoms, 168 k-points) to 88 s (24 atoms, 84 k-points, spin-polarised) on 16 vCPUs, summing to 7.9 min.", "r²SCAN+rVV10 relaxation, 5 runs (spin-polarised): from 34 s (24 atoms, 160 k-points, 2 steps) to 1.7 min (24 atoms, 80 k-points, 7 steps) on 16 vCPUs, summing to 5.8 min.", "r²SCAN+rVV10 single point with band energies (24 atoms, 160 k-points, bands at 141 k-points, spin-polarised): 3.6 min on 16 vCPUs (Intel Xeon).", "r²SCAN+rVV10 single point with density of states (24 atoms, 32 k-points, 256-point k-mesh for the density of states, spin-polarised): 99 s on 16 vCPUs (Intel Xeon).", "r²SCAN+rVV10+SOC single point with density of states (24 atoms, 32 k-points, 256-point k-mesh for the density of states): 1.9 min on 16 vCPUs (AMD EPYC).", "Together these used 5.6 vCPU-hours."]}}